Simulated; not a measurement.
{"formula": "Sc4TiO4Se4", "space_group": "C2/m", "property": "dielectric response", "method": {"name": "r²SCAN perturbation theory, at 0 K", "program": "dft", "known_error": "In our tests against measurements, in r²SCAN, electronic permittivities over 5, in transition metals' compounds, were typically 16% too high (12 crystals)."}, "notes": ["The indices and the reflectance, at normal incidence, hold well below the gap and above the vibrations, and the polarisability is by Clausius and Mossotti's relation. A single permittivity is a mean over directions, and the single index and the reflectance follow from the mean electronic permittivity. The principal indices are listed lowest first, and the birefringence is their spread.", "Tensors have x along a and y in the plane of a and b, and a Born tensor is that of the atom at its site's listed position, with a row for each direction of the field. An element's sites are numbered in the structure's order.", "The listed frequencies are harmonic, at Γ and transverse, with each degenerate set given once, and a negative one is imaginary. Stability away from Γ wasn't calculated."], "caution": "Some of these results are doubtful; see the notes after them.", "structure": {"cell": {"a": 14.874, "b": 3.518, "c": 9.244, "beta": 117.34}, "sites": [["Sc", "4i", 0.2201, 0, 0.3354], ["Sc", "4i", 0.4705, 0, 0.6617], ["Ti", "2a", 0, 0, 0], ["O", "4i", 0.0542, 0, 0.2337], ["O", "4i", 0.3157, 0, 0.5876], ["Se", "4i", 0.1167, 0, 0.6348], ["Se", "4i", 0.3694, 0, 0.9836]], "relaxed_in": "r²SCAN", "starting_structure": "a calculated one from the Open Quantum Materials Database"}, "values": {"static_permittivity": null, "electronic_permittivity": 14.5, "ionic_permittivity": null, "refractive_index": 3.81, "principal_refractive_indices": [2.672, 3.091, 5.188], "birefringence": 2.516, "reflectance_below_the_gap": 0.342, "electronic_polarisability_Å3_per_formula_unit": 42.0, "static_permittivity_tensor": null, "electronic_permittivity_tensor": [[8.81, 0, 1.12], [0, 26.9, 0], [1.12, 0, 7.89]], "born_charges_e": [{"site": "Sc1", "mean": 4.38, "tensor": [[4.32, 0, 0.98], [0, 4.62, 0], [0.89, 0, 4.21]]}, {"site": "Sc2", "mean": 4.12, "tensor": [[3.88, 0, -0.48], [0, 4.3, 0], [-0.64, 0, 4.18]]}, {"site": "Ti", "mean": 8.04, "tensor": [[3.72, 0, -0.74], [0, 15.53, 0], [0.29, 0, 4.86]]}, {"site": "O1", "mean": -3.17, "tensor": [[-2.27, 0, 0.56], [0, -2.81, 0], [0.42, 0, -4.43]]}, {"site": "O2", "mean": -3.04, "tensor": [[-3.29, 0, -0.05], [0, -3.06, 0], [-0.09, 0, -2.77]]}, {"site": "Se1", "mean": -2.56, "tensor": [[-2.84, 0, -0.32], [0, -3.06, 0], [-0.21, 0, -1.8]]}, {"site": "Se2", "mean": -3.75, "tensor": [[-1.67, 0, -0.32], [0, -7.76, 0], [-0.51, 0, -1.82]]}], "infrared_active_frequencies_cm-1": [-199, 74, 80, 106, 112, 121, 144, 177, 179, 270, 295, 343, 376, 403, 426, 502, 502, 578], "permittivity_that_each_adds": null, "other_optical_frequencies_cm-1": [13, 92, 126, 133, 148, 153, 172, 181, 192, 204, 292, 321, 390, 432, 439, 556, 567, 618], "highest_polar_longitudinal_frequency_cm-1": 638}, "ground_state": {"method": "r²SCAN", "program": "dft", "energy_above_hull_meV_per_atom": 47, "magnetic_order": "none"}, "notes_on_the_results": {"notes": ["The least direct gap is only 0.32 eV in r²SCAN, whose gaps are usually too narrow, so the electronic permittivity and the figures that grow with it may be too large. In our tests r²SCAN's ε∞ was 7% above measurement in GaAs, but 29% in Cu₂O, whose band edge has d states.", "The static permittivity is too unsure to count as a result. A vibration at Γ is imaginary, at 199i cm⁻¹, so in r²SCAN the crystal would distort, unless zero-point motion or heat holds it. The ions' response holds only at a minimum. Moving the atoms along the vibration at 199i cm⁻¹ would lower the space group to C2. From the electrons and the real vibrations alone, the static permittivity would be 46.8 along b, and from 22.4 to 36.3 in the plane of a and c, with a mean of 35.2. That leaves out a polar vibration that came out imaginary or at zero, so a real crystal's value may be far higher for a field along that vibration's dipole.", "The lowest optical vibration's kinetic energy is 78% Ti and 22% Se, and the highest one's 98% O.", "By site, the lowest vibration's kinetic energy is 78% Ti and 22% Se2.", "With so narrow a gap the electronic permittivity can be far off.", "The structure's symmetry forbids piezoelectricity.", "The remaining notes are on the crystal's structure and ground state.", "In r²SCAN, a gap as narrow as this crystal's is often half the real one, or less."]}, "run_times": {"this_property": ["r²SCAN DFPT Γ-point phonons, permittivity and Born charges with their ground state (13 atoms, 192 k-points): 35 min on 16 vCPUs (AMD EPYC).", "r²SCAN DFPT permittivity and Born charges with their ground state (13 atoms, 756 k-points, 2,100-point k-mesh for the density and further k-points of its own for the field's response): 2.3 min on 32 vCPUs (Intel Xeon).", "Together these used 10 vCPU-hours."]}}